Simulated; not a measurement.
{"formula": "Li2ZnW2O8", "space_group": "P-1", "property": "Bader charges", "method": {"name": "r²SCAN, with Bader's analysis of the density", "program": "our DFT code", "known_error": "In our tests on over 100 crystals, our DFT code's and VASP's mean charges of an element differed by 0.01 e in the median, and by about 0.3 e at most, in perchlorates, where our DFT code's match a calculation with all the electrons."}, "notes": ["Sites are numbered by element in the order of the structure's list, and are given only where an element's atoms differ by 0.05 e or more.", "A Bader charge is not an oxidation state: in a salt it's usually smaller, and in an alloy it also counts how the atoms share the space.", "Our own script averages the atoms' charges, and gives any maximum of the density on a bond between two like atoms of a non-metal or metalloid to those atoms.", "The values leave out spin–orbit coupling.", "The remaining notes are on the crystal's structure and ground state.", "In a wide-gap oxide of Ti, V, Nb, Ta, Mo or W, the gap in r²SCAN is typically 0 to 15% below the measured edge of absorption, by our tests."], "values": {"mean_charges_e": {"Li": 0.91, "Zn": 1.45, "W": 3.09, "O": -1.18}, "charges_of_unlike_sites_e": {"O1": -1.1, "O2": -1.24, "O3": -1.2, "O4": -1.18}, "mean_basin_volumes_Å3": {"Li": 3.0, "Zn": 8.7, "W": 9.0, "O": 12.9}}, "structure": {"cell": {"a": 4.915, "b": 5.641, "c": 5.871, "alpha": 108.65, "beta": 91.88, "gamma": 115.9}, "sites": [["Li", "2i", 0.4742, 0.9327, 0.2538], ["Zn", "1a", 0, 0, 0], ["W", "2i", 0.2356, 0.4639, 0.6654], ["O", "2i", 0.0144, 0.7498, 0.19], ["O", "2i", 0.0529, 0.7216, 0.6648], ["O", "2i", 0.4541, 0.2764, 0.5449], ["O", "2i", 0.4666, 0.2398, 0.0795]], "relaxed_in": "r²SCAN", "starting_structure": "a calculated one from the Open Quantum Materials Database"}, "ground_state": {"method": "r²SCAN", "program": "our DFT code", "energy_above_hull_meV_per_atom": 0, "magnetic_order": "none"}, "run_times": {"this_property": ["Our DFT code, r²SCAN single point with Bader charges (13 atoms, 336 k-points): 11 s on 16 vCPUs (Intel Xeon)."]}}